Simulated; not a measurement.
{"formula": "Li2MgPd4Al", "space_group": "R-3m", "property": "optical response and colour of a metal", "method": {"name": "r²SCAN", "program": "dft", "known_error": "In our tests on 21 metals, its reflectance near 633 nm missed the measured one by 4 percentage points in the median, but by 19 to 28 in copper, TiN and AuAl₂, and in an earlier test by 38 in VN."}, "notes": ["The spectrum is that of independent particles, without local fields or spin–orbit coupling. The free electrons' damping isn't calculated, but taken as 0.1 eV. The transitions between bands are smeared by 0.1 eV, and their lifetimes, which would smooth peaks and dips, are left out.", "A reflectance is a flat surface's at normal incidence, and the colour is that of its mirror reflection in daylight. They and ε are means over polarisations. The film is free-standing and has that mean ε, and the sunlight is AM1.5G. The sphere is far smaller than the wavelength, and a value for a range is a mean over photon energy.", "The lowest plasmon is taken as the first energy at which ε₁ rises through zero with an ε₂ under 2, or under 5 if that zero is sharp. The strongest peak of energy loss can lie far higher. Over 8 eV ε₁ often grazes zero, so the plasmon can be many eV wide, and another zero could have counted. Its energy hasn't been tested against measurement."], "structure": {"cell": {"a": 4.278, "c": 20.958}, "sites": [["Li", "6c", 0, 0, 0.2507], ["Mg", "3a", 0, 0, 0], ["Pd", "6c", 0, 0, 0.1282], ["Pd", "6c", 0, 0, 0.3786], ["Al", "3b", 0, 0, 0.5]], "relaxed_in": "r²SCAN", "starting_structure": "a guess, made by putting other elements into another crystal's structure, and relaxing or resizing it with learned potentials"}, "values": {"unscreened_plasma_energy_of_free_electrons_eV": 5.79, "polarisation_of_plasmon_and_onset": "none, as they are those of the mean ε", "lowest_plasmon_eV": 15.33, "interband_onset_eV": null, "reflectance_percent": {"450 nm": 57, "550 nm": 63, "633 nm": 65, "650 nm": 66}, "permittivity_at_633_nm": {"ε1": -9.8, "ε2": 13}, "interband_ε2": {"0.5 eV": 86, "0.75 eV": 49, "1 eV": 30, "1.25 eV": 20, "1.5 eV": 14, "2 eV": 13, "3 eV": 7.2, "5 eV": 4.3}, "plasmonic_quality_−ε1/ε2_at_633_nm": 0.73, "colour_CIELAB": {"L*": 84, "a*": 0, "b*": 5, "C*": 5}, "sunlight_absorbed_by_an_opaque_piece_percent": 29, "daylight_through_a_10_nm_film_percent": 33, "width_of_hyperbolic_range_eV": 0.0, "absorption_of_a_small_sphere_in_water_um2_per_um3": {"400 to 700 nm": 25, "700 to 1350 nm": 4.3}, "mean_interband_ε2_from_800_to_2500_nm": 36}, "ground_state": {"method": "r²SCAN", "program": "dft", "energy_above_hull_meV_per_atom": 0, "magnetic_order": "none"}, "notes_on_the_results": {"notes": ["The mean ε₁ first rises through zero at 6.92 eV, but with an ε₂ of 2.2 that is too damped to count as a plasmon. With such a loss a zero counts only if its width is under a fifth of its energy, and this one's width is more than that energy. The lowest zero that is sharp, or has little loss, is the plasmon at 15.33 eV.", "The mean ε₂ of the transitions between bands is already over 1 at 0.3 eV, the lowest energy that is looked at, so no onset is given. A clear window, in which it stays under 1 just above the plasmon, is looked for only where the plasmon lies under 5 eV.", "The absorption of a small sphere of it in water has no strong, clear peak between 0.5 and 5 eV, but rises to 104 μm² per μm³ by 5 eV. The sphere's plasmon needs ε₁ near −3.5 and a small ε₂."]}, "run_times": {"this_property": ["r²SCAN single point with independent-particle optics (8 atoms, 500 k-points, 103 bands, k·p interpolation between the k-points): 58 s on 4 vCPUs (Intel Xeon)."]}}